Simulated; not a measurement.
{"formula": "Pb4V2O4(Se2O5)(SeO3)4", "space_group": "Fdd2", "property": "relaxed structure and ground state", "method": {"name": "r²SCAN", "program": "dft", "spin_orbit_shift_from": {"band gap": "r²SCAN+SOC", "formation energy": "r²SCAN+SOC"}, "in_general": "The crystal is relaxed with density functional theory in a plane-wave PAW code, using r²SCAN, a meta-GGA functional, with spin. DFT starts from a learned potential's guess (PET-MAD or PET-OMat) where that lies near the starting structure, and from the starting structure too where the guess goes far. A few collinear magnetic orders are tried wherever a moment survives, and the relaxation keeps the starting symmetry unless such an order lowers it. All this is at 0 K, for perfectly ordered crystals, without zero-point energy, spin–orbit coupling, a Hubbard U or long-range dispersion forces."}, "values": {"volume_Å3_per_atom": 15.29, "density_g_per_cm3": 5.73, "formation_energy_eV_per_atom": -1.356, "cohesive_energy_eV_per_atom": 4.25, "band_gap_eV": 2.55, "least_direct_gap_eV": 2.56, "formation_energy_with_spin_orbit_eV_per_atom": -1.312, "band_gap_with_spin_orbit_eV": 2.52, "magnetic_order": "none"}, "structure": {"cell": {"a": 12.318, "b": 25.007, "c": 13.1}, "sites": [["Pb", "16b", 0.1047, 0.2106, 0], ["Pb", "16b", 0.1172, 0.1306, 0.7175], ["V", "16b", 0.11, 0.1324, 0.2564], ["Se", "16b", 0.0972, 0.0599, 0.9587], ["Se", "16b", 0.1075, 0.4495, 0.7252], ["Se", "16b", 0.1188, 0.0292, 0.5074], ["O", "8a", 0, 0, 0.4443], ["O", "16b", 0.0146, 0.4268, 0.5337], ["O", "16b", 0.0281, 0.404, 0.7908], ["O", "16b", 0.0458, 0.208, 0.5627], ["O", "16b", 0.046, 0.0582, 0.8387], ["O", "16b", 0.0598, 0.0564, 0.6112], ["O", "16b", 0.0636, 0.1671, 0.1602], ["O", "16b", 0.0692, 0.2251, 0.8038], ["O", "16b", 0.0723, 0.1563, 0.3949], ["O", "16b", 0.0737, 0.3296, 0.4644], ["O", "16b", 0.0858, 0.3698, 0.205]], "relaxed_in": "r²SCAN", "starting_structure": "a measured one from the Crystallography Open Database", "before_relaxation": {"space_group": "Fdd2", "cell": {"a": 12.215, "b": 25.029, "c": 13.015}, "sites": [["Pb", "16b", 0.1076, 0.2117, 0], ["Pb", "16b", 0.1216, 0.1295, 0.722], ["V", "16b", 0.1074, 0.1321, 0.2568], ["Se", "16b", 0.0979, 0.0598, 0.9608], ["Se", "16b", 0.1096, 0.4501, 0.7256], ["Se", "16b", 0.118, 0.0287, 0.5089], ["O", "8a", 0, 0, 0.4459], ["O", "16b", 0.0154, 0.427, 0.5333], ["O", "16b", 0.0303, 0.4059, 0.7921], ["O", "16b", 0.0435, 0.2107, 0.5601], ["O", "16b", 0.0477, 0.0562, 0.8403], ["O", "16b", 0.0582, 0.0557, 0.6135], ["O", "16b", 0.0593, 0.1678, 0.1602], ["O", "16b", 0.0693, 0.2258, 0.8046], ["O", "16b", 0.0697, 0.1571, 0.3961], ["O", "16b", 0.0772, 0.3317, 0.4604], ["O", "16b", 0.0874, 0.3697, 0.2046]]}}, "measured": ["Measured at an unlisted temperature: a = 12.215 Å, b = 25.029 Å and c = 13.015 Å (Yeon et al., Inorganic Chemistry, 2011; COD 4327891). The relaxed volume is 1.4% larger. In the measured cell, the relaxed fractional coordinates put every atom within 0.09 Å of its measured place."], "notes_on_the_results": {"notes": ["Relaxed Pb₄V₂O₄(Se₂O₅)(SeO₃)₄: space group Fdd2, 66 atoms in the primitive cell, 15.29 Å³ per atom, 5.73 g/cm³", "Neighbours: Pb1 has 7 O at 2.42 to 2.97 Å [2 more O at 3.14 to 3.19 Å]. Pb2 has 7 O at 2.43 to 2.94 Å [1 more O at 3.18 Å]. V has 5 O (2 at 1.63 to 1.65 and 3 at 1.94 to 1.98 Å, the nearest two 110° apart). Se1, Se2 and Se3 have 3 O at 1.67 to 1.83 Å [SeO₃ trigonal pyramid]. O1 has 2 Se at 1.83 Å (126° apart). O2 has 1 Se at 1.72 Å and 1 V at 1.94 Å (Se–O–V 130°). O3 and O9 have 1 Se at 1.73 to 1.74 Å, 1 V at 1.97 to 1.98 Å (Se–O–V 129 to 132°) and 1 Pb at 2.71 to 2.85 Å. O4 and O8 have 1 Se at 1.67 Å and 2 Pb at 2.63 to 2.94 Å. O5 has 1 Se at 1.69 Å and 3 Pb (1 at 2.56, 1 at 2.67 and 1 at 2.97 Å). O6 has 1 Se at 1.68 Å and 1 Pb at 2.43 Å (Se–O–Pb 130°). O7 and O10 have 1 V at 1.63 to 1.65 Å and 1 Pb at 2.42 to 2.46 Å (V–O–Pb 135 to 147°). O11 has 1 Se at 1.71 Å and 2 Pb at 2.46 and 2.51 Å. The shortest Pb–V distance is 3.81 Å and Pb–Pb 3.98 Å.", "DFT ends in this structure both from the starting structure and from a learned potential's guess.", "Formation energy: −1.356 eV per atom, from fcc Pb (space group Fm-3m), bcc V (space group Im-3m), trigonal Se (space group P3_121) and O₂ molecules.", "Magnetism: no moments survive from a start with parallel spins.", "Band gap (r²SCAN): 2.55 eV, indirect, from Γ to a point near k = (0.6, 0, 0). The least direct gap is 2.56 eV, at Γ. Here k is in the reciprocal axes of the conventional cell.", "Band gap in r²SCAN, with spin–orbit coupling: 2.52 eV, against 2.55 eV without it. With it the least direct gap is 2.53 eV.", "In r²SCAN the coupling raises the formation energy by 0.044 eV per atom, to −1.312."]}, "run_times": {"this_calculation": ["The learned potential PET-OMat, first guess at the structure, which DFT may not use (66 atoms): 19 s on 4 vCPUs (Intel Xeon).", "r²SCAN single point, 3 runs (66 atoms): from 51 s (9 k-points, spin-polarised) to 60 s (45 k-points) on 16 vCPUs (Intel Xeon), summing to 2.7 min.", "r²SCAN single point (66 atoms, 9 k-points): 41 s on 4 vCPUs (AMD EPYC).", "r²SCAN relaxation, 2 runs (66 atoms, 9 k-points): 40 s (9 steps) and 77 s (8 steps) on 16 vCPUs.", "r²SCAN single point with band energies, 2 runs (66 atoms, 9 k-points): 26 s (bands at 10 k-points) and 71 s (bands at 42 k-points) on 16 vCPUs (AMD EPYC).", "r²SCAN+SOC single point with band energies (66 atoms, 9 k-points, bands at 10 k-points): 2.0 min on 16 vCPUs (AMD EPYC).", "Together these used 2.3 vCPU-hours."]}}